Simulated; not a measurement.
{"step": "Mo((CH3)3CN)2(N(CH3)2)2* → Mo((CH3)3CN)(N(CH3)2)2* + (CH3)3CN*", "covered_by": "O*, 13 in the cell, or 7.8 a nm²", "face": "Mo(321)", "about": "Part of a network of reactions for the thermal atomic layer deposition of Mo on itself. The slab was cut from the crystal at rev-vdW-DF2's lattice (a = 3.149 Å), and is 8.2 Å thick, with its lowest 45% of atoms held. It has narrow (110) terraces, between close-packed steps. In rev-vdW-DF2's tests of this slab with Cl, CO and an adatom, a finer k-mesh than the energies' moved an energy of adsorption by up to 0.02 eV (0.9%), a wider cell (where the site was the same) by 0.010 eV (0.5%), and more held layers by 0.007 eV (0.4%), where the percentages are of those energies' mean size.", "method": "Plane-wave PAW DFT in our DFT code. rev-vdW-DF2 made the structures and vibrations, from starts that learned potentials proposed, and r²SCAN+rVV10, optB88-vdW and RPBE are single points on those structures. optB88-vdW is close kin to rev-vdW-DF2, so their agreement shows little. RPBE has no dispersion, so it binds large fragments too weakly, to the slab and to each other. A star marks what is adsorbed. Energies are electronic, with no zero-point energy unless they say so. PET-MAD ran with D3 dispersion. The slab is Mo99, with its lowest 45 atoms held, in a cell of 1.67 nm² by 27.5 Å, with a dipole correction. Its k-mesh is 2×2 shifted for structures and 2×2 shifted for energies, which are extrapolated from a Gaussian smearing of 0.2 eV. Each energy had a search for lower electronic states. rev-vdW-DF2's also tested for a magnet, and the other methods have spin only where it found one. In a bond or a structure the slab's atoms are marked (s) and the layer's (l), and z is from the slab's highest atom under the layer alone. Atoms count as bonded within 1.22 times the sum of their covalent radii plus 0.1 Å, and hollows of different stacking aren't told apart. Wavenumbers are with the slab held still, so by the reduced mass the stretch of a bond to one of its atoms is too low, by up to about half where that atom is much the lighter. The layer is held still too, so the stretch of a heavy atom's bond to one of its light atoms can be several times too low. The layer's copies are spectators, and whatever the equation names is added to them. Every structure has that same count, which stay whole on the slab but are arranged anew, and its energy is taken against the layer alone, as its own search arranged it, which needn't be the lowest way. What is added can squeeze the spectators into the rest of a small cell, which can cost more than on a wide face at this coverage. Only a metal atom that is added, bare or in a complex, may bond to spectators, and not if one of its ligands is their like. Any other bond to one counts as another species, and so as another step. Whether such a layer would form, or last at a process's temperature, isn't tested here. Each reactant and product is at its lowest found, in a cell of its own with the whole layer. But Mo((CH3)3CN)2(N(CH3)2)2* was sought by landing the free molecule, so a lower form may lie behind a barrier. A path may pass through such a form, and the values still count from the given one.", "the_layer_alone_in_rev-vdW-DF2": {"copies_by_their_bonds": {"O to 3 Mo": 13}}, "search": "The learned potential PET-MAD began 18 scans and 40 guesses with the bonds half made, tried tops in 80 further arrangements of the spectators, and refined the lowest. Another search began from a low pose of Mo((CH3)3CN)2(N(CH3)2)2* that DFT had relaxed. DFT tried only the lowest few paths, and a lower one may exist. Moves between sites, of the spectators too, are taken to be faster than the step.", "known_errors": ["Against 15 barriers of small molecules on Ru, Rh, Ir and NiAl, derived from measurements (three are those of functionals that match molecular beams, one of them RPBE), the mean absolute error was 0.41 eV (46% of the mean size) in rev-vdW-DF2, 0.50 (55%) in r²SCAN+rVV10, 0.35 (39%) in optB88-vdW and 0.16 (18%) in RPBE. On average rev-vdW-DF2 put the 7 from the gas 0.56 eV (77%) too low, the 5 splittings on the surface 0.29 eV (31%) too low and the 3 recombinations 0.28 eV (22%) too high. In rev-vdW-DF2, 29 differences between them of over 0.2 eV (0.87 on average) were 58% off, and 86% had the right sign. So rev-vdW-DF2 missed our pass mark (0.2 eV and 25%, with differences under 50% off and 85% right in sign). RPBE met it. Trends between faces are barely tested. No measured case had a halogen, a precursor or a large ligand, or was on Mo or a silicide.", "In all 26 whole reactions that were checked against tabulated enthalpies (of metal halides, carbonyls and RuO₄), all four methods put the way from the gaseous precursor to the film too far uphill, by a mean 1.6 to 1.9 eV a molecule (47% to 57% of the mean size). Their spread doesn't show this error, and how it's shared among the steps is unknown.", "That check is of clean faces. Among spectators only two values were checked, water's binding among O on Ru and CO's barrier to burning among O on Rh (with 0.44 of a layer, against the measured 0.5), and the mean absolute error was 0.18 eV (20% of the mean size) in rev-vdW-DF2, 0.33 (37%) in r²SCAN+rVV10, 0.18 (21%) in optB88-vdW and 0.27 (30%) in RPBE. These are too few for a pass.", "A lower arrangement may exist. A fragment that is no step's reactant has seldom had such a start.", "Of 161 random states and tops on covered faces, a search twice as long from another seed found one lower by over 0.1 eV for 29 (18%), by 1.12 eV at most, and only a higher one for 25. It found one for 1 of the 2 that had none.", "In 14 random cases with no spin in the narrower cells, VASP's r²SCAN+rVV10 gave the saddles' heights over their two ends within 0.008 eV of this program's on average (1.0% of their mean size), and 0.04 eV at worst."], "outcome": "The top is a saddle that was converged on DFT's forces, with a negative curvature along its mode. DFT relaxations from its two sides gave the structures before and after it. Those could stop at 0.05 eV/Å, so either may be a shelf and no true minimum.", "top_above_the_reactants_eV": {"covered": {"rev-vdW-DF2": 0.54, "r²SCAN+rVV10": 0.57, "optB88-vdW": 0.51, "RPBE": 0.19, "range": "0.38 eV, 84% of their mean size (0.06 eV without RPBE)"}}, "top_above_the_free_molecule_eV": {"covered": {"rev-vdW-DF2": -2.09, "r²SCAN+rVV10": -2.68, "optB88-vdW": -2.45, "RPBE": 1.73, "range": "4.41 eV, 197% of their mean size (0.59 eV without RPBE)", "signs": "differ, but only by RPBE's"}}, "entrance": "PET-MAD pressed the molecule through the layer onto the slab and lifted it off in several ways, and DFT relaxed only the highest point of the lowest one or two, with the height of its centre held and springs that keep its bonds from stretching far, which can raise it. A point whose layer then moved by over 0.8 Å is passed over, so the easiest way in may be lower. It lay 2.9 Å from the slab, and at -0.58 eV against the free molecule in rev-vdW-DF2. So no clear barrier over the gas was seen, but the potential may hide one further in.", "rates": {"about": "By transition-state theory, at kT/h over the highest in free energy of the top and the two sides, with no tunnelling, diffusion or count of equivalent paths. Where two fragments meet, a constant is per site, and is to be multiplied by both coverages. The adsorbate's atoms vibrate harmonically on a rigid slab, with imaginary modes and those under 50 cm⁻¹ raised to that, which understates the entropy of what is loosely bound. They leave out the layer's own vibrations and the entropy of its arrangements. The products apart have no energy here, so no rise to them is counted.", "°C": [200, 300, 400], "forward": {"rev-vdW-DF2_zero_point_change_to_the_top_eV": -0.04, "rev-vdW-DF2_prefactor_over_the_top_at_300_°C_per_s": "7.0e+13", "log10_rate_constant_per_s": {"rev-vdW-DF2": [8.4, 9.4, 10.1], "r²SCAN+rVV10": [8.0, 9.1, 9.9], "optB88-vdW": [8.7, 9.6, 10.3], "RPBE": [12.1, 12.5, 12.7], "range": [4.1, 3.4, 2.8], "range_without_RPBE": [0.7, 0.5, 0.4]}}, "from_the_gas": {"about": "Of an ideal gas that is trapped at every collision, and then either leaves or takes this step, on 15 sites a nm². It assumes a free way to where the path begins, which may be a ready hole in the layer, so the real chance may be orders of magnitude lower.", "collisions_per_site_and_s_at_10_Pa": [4500.0, 4100.0, 3700.0], "log10_chance_per_collision_if_the_way_in_is_free": {"rev-vdW-DF2": [0.0, 0.0, 0.0], "r²SCAN+rVV10": [0.0, 0.0, 0.0], "optB88-vdW": [0.0, 0.0, 0.0], "RPBE": [-28.6, -25.2, -22.9], "range": [28.6, 25.2, 22.9], "range_without_RPBE": [0.0, 0.0, 0.0]}}}, "in_rev-vdW-DF2": {"apart": {"Mo((CH3)3CN)2(N(CH3)2)2*": "Mo to 4 Mo; N to 2 Mo (×2); N to 1 Mo"}, "along_the_path": {"before": {"eV_against_the_top_on_the_structures_mesh": -0.53, "parting_Mo1–N15_Å": 2.2, "bonded": "Mo to 4 Mo; N to 2 Mo (×2); N to 1 Mo"}, "top": {"eV_against_the_top_on_the_structures_mesh": 0.0, "parting_Mo1–N15_Å": 3.43, "bonded": "Mo to 4 Mo; N to 2 Mo (×2); N to 1 Mo"}, "after": {"eV_against_the_top_on_the_structures_mesh": -1.03, "parting_Mo1–N15_Å": 4.69, "bonded": "Mo to 4 Mo; N to 2 Mo (×2); N to 1 Mo"}}, "at_the_top": {"bonds_to_the_slab_Å": {"Mo1–Mo(s)": [2.61, 2.74, 2.8, 3.22], "N15–Mo(s)": [1.82, 2.61], "N29–Mo(s)": [2.07, 2.15], "N34–Mo(s)": [2.29]}, "own_bonds_Å": {"C2–C6": 1.53, "C6–C7": 1.54, "C6–C11": 1.54, "C6–N15": 1.47, "C16–C20": 1.53, "C20–C21": 1.54, "C20–C25": 1.53, "Mo1–N29": 2.06, "C20–N29": 1.5, "Mo1–N34": 2.09, "C30–N34": 1.47, "N34–C35": 1.48, "Mo1–N43": 1.95, "C39–N43": 1.45, "N43–C44": 1.46}, "bader_charge_e": -1.12, "bader_charges_e": {"Mo1": 1.15, "C2": 0.02, "C6": 0.37, "C7": 0.01, "C11": 0.02, "N15": -1.08, "C16": 0.02, "C20": 0.33, "C21": -0.05, "C25": 0.01, "N29": -1.2, "C30": 0.27, "N34": -1.09, "C35": 0.3, "C39": 0.32, "N43": -1.07, "C44": 0.31}, "work_function_eV": {"the_layer_alone": 4.84, "with_it": 3.92}, "wavenumbers_cm-1": "129i 50 60 66 78 84 93 104 106 113 128 131 134 151 153 174 188 192 196 198 214 218 222 228 237 242 255 268 273 278 287 296 307 316 321 338 356 366 375 400 439 459 471 481 510 523 543 555 566 766 785 885 887 896 898 900 902 911 925 935 987 991 994 998 1005 1015 1020 1044 1049 1087 1093 1101 1125 1142 1149 1184 1191 1192 1199 1205 1222 1322 1324 1335 1341 1344 1365 1368 1375 1384 1396 1397 1401 1405 1411 1411 1415 1418 1421 1424 1424 1428 1432 1435 1438 1442 1443 1449 1452 1459 1464 2673 2765 2873 2875 2879 2917 2918 2927 2930 2935 2945 2946 2948 2951 2958 2960 2966 2979 2987 3005 3008 3011 3014 3026 3039 3042 3045 3050 3075 3084", "to_the_nearest_spectators_Å": ["H36–O(l) 2.45", "H8–O(l) 2.49", "H41–O(l) 2.49"], "structure_Å": "Mo1 0.00 0.00 1.68; C2 0.76 3.17 4.14; H3 1.30 2.22 4.14; H4 -0.32 2.97 4.14; H5 1.00 3.72 5.07; C6 1.17 4.02 2.93; C7 2.66 4.37 3.09; H8 2.97 5.07 2.29; H9 2.83 4.90 4.04; H10 3.29 3.47 3.06; C11 0.36 5.32 2.85; H12 -0.69 5.15 2.61; H13 0.42 5.86 3.81; H14 0.78 5.98 2.07; N15 1.02 3.28 1.67; C16 -2.74 3.07 2.89; H17 -3.24 3.46 1.99; H18 -3.32 3.38 3.77; H19 -1.74 3.52 2.94; C20 -2.66 1.54 2.82; C21 -4.06 1.02 2.48; H22 -4.82 1.42 3.18; H23 -4.14 -0.08 2.54; H24 -4.40 1.39 1.48; C25 -2.22 0.93 4.16; H26 -1.19 1.23 4.42; H27 -2.26 -0.17 4.11; H28 -2.89 1.26 4.96; N29 -1.73 1.11 1.72; C30 0.28 -2.94 1.92; H31 0.29 -3.06 3.02; H32 -0.01 -3.94 1.50; H33 1.28 -2.66 1.59; N34 -0.73 -1.95 1.51; C35 -1.96 -2.30 2.25; H36 -2.77 -1.61 2.03; H37 -2.29 -3.32 1.96; H38 -1.77 -2.31 3.34; C39 2.96 0.21 2.77; H40 3.15 0.87 1.90; H41 3.55 -0.71 2.64; H42 3.32 0.73 3.68; N43 1.55 -0.08 2.87; C44 1.21 -0.65 4.18; H45 1.42 0.06 4.99; H46 0.14 -0.91 4.24; H47 1.79 -1.57 4.37; Mo(s) -0.86 -1.26 -0.67; Mo(s) 1.46 0.13 -0.64; Mo(s) -2.75 0.43 0.06; Mo(s) -0.61 1.98 0.10; Mo(s) 1.80 3.04 0.04; O(l) -4.43 -2.67 0.57; O(l) 5.24 5.46 1.35; O(l) 4.45 -2.74 1.51"}}, "notes": ["In RPBE the reactant lies above the free molecule at this structure, so barriers and rates from that state mean little there."], "doubts": ["Some of these results are doubtful; see the notes after them."], "notes_on_the_results": {"doubts": ["On PET-MAD 8 of 56 starts of Mo((CH3)3CN)2(N(CH3)2)2* broke up, so it may split where it reaches the slab, as most of those starts put it in a ready hole in the layer. Its state is only the lowest that stayed whole.", "In rev-vdW-DF2 3 of 7 starts of Mo((CH3)3CN)2(N(CH3)2)2* on the clean face didn't stay as they were. The lowest of those became Mo((CH3)3CN)2(N(CH3)2)* + N(CH3)2*, 1.67 eV below the given state, which may be short-lived."]}, "run_times": ["a search for a fragment's layers with the learned potential PET-MAD (139 atoms): 3,742 s on 16 vCPUs (AMD EPYC).", "anneals by molecular dynamics, and relaxations with a learned potential, and not DFT (112 atoms): 107 s on one shared H100.", "relaxations with a learned potential, and not DFT (112 atoms): 1 s on one shared H100.", "rev-vdW-DF2 relaxation of a slab in our DFT code, 4 runs (112 atoms): 113 to 196 s each on 16 vCPUs (AMD EPYC).", "rev-vdW-DF2 single point on a slab in our DFT code, with a search for lower electronic states, 4 runs (112 to 159 atoms): 52 to 1,350 s each on 16 vCPUs (AMD EPYC, Intel Xeon).", "a search for a fragment's poses with the learned potential PET-MAD (146 atoms): 4,624 s on 16 vCPUs (Intel Xeon).", "a search for a step's saddles with the learned potential PET-MAD, 3 runs (146 to 159 atoms): 1,577 to 4,506 s each on 16 vCPUs (AMD EPYC, Intel Xeon).", "a search for a fragment's poses among spectators with the learned potential PET-MAD (159 atoms): 2,274 s on 16 vCPUs (AMD EPYC).", "rev-vdW-DF2 search for a saddle and its ends in our DFT code, with the learned potential PET-MAD choosing the steps, 2 runs (159 atoms): 1,860 to 4,029 s each on 16 vCPUs (Intel Xeon).", "r²SCAN+rVV10 single point on a slab in our DFT code, with a search for lower electronic states, 2 runs (112 to 159 atoms): 417 to 527 s each on 16 vCPUs (Intel Xeon).", "optB88-vdW single point on a slab in our DFT code, with a search for lower electronic states, 2 runs (112 to 159 atoms): 109 to 183 s each on 16 vCPUs (Intel Xeon).", "RPBE single point on a slab in our DFT code, with a search for lower electronic states, 2 runs (112 to 159 atoms): 57 to 126 s each on 16 vCPUs (AMD EPYC, Intel Xeon).", "rev-vdW-DF2 force constants of an adsorbate by finite differences in our DFT code, 8 runs (159 atoms): 1,574 to 3,275 s each on 16 vCPUs (AMD EPYC, Intel Xeon)."]}